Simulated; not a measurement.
{"formula": "AgAlSeS", "space_group": "Cc", "property": "spin–orbit splittings at the band edges", "method": {"name": "r²SCAN with spin–orbit coupling", "program": "dft", "known_error": "In our tests on 11 semiconductors with no atom heavier than tellurium, r²SCAN's split-off energies were typically 5% under the measured ones (in Carrier and Wei, arXiv:cond-mat/0403409), while its gaps are usually too narrow, and its spin splittings have had only one test against measurement (Sakano et al., arXiv:1205.3005)."}, "notes": ["The bands, and so the gap, were made self-consistent with spin–orbit coupling, with no atom moved.", "Coordinates of k are in the reciprocal axes of the conventional cell.", "The remaining notes are on the crystal's structure and ground state.", "r²SCAN puts Cu's and Ag's filled d levels too high, so such a compound's gap is typically 0.6 to 1.1 eV too narrow, and can close."], "structure": {"cell": {"a": 8.291, "b": 8.303, "c": 6.678, "beta": 127.37}, "sites": [["Ag", "4a", 0, 0.1411, 0], ["Al", "4a", 0.0155, 0.3801, 0.5005], ["Se", "4a", 0.1541, 0.1401, 0.7466], ["S", "4a", 0.1167, 0.4012, 0.2538]], "relaxed_in": "r²SCAN", "starting_structure": "a calculated one, made by putting other elements into a structure from the Materials Project or the Crystallography Open Database and relaxing it with the learned potential PET-OMat"}, "values": {"r²SCAN_gap_without_the_coupling_eV": 2.12, "r²SCAN_gap_with_the_coupling_eV": 2.1, "valence_top_at": "near k = (0, 0.04, 0)", "conduction_bottom_at": "Γ", "valence_spin_splitting_meV": 11, "valence_spin_splitting_coefficient_α_eV_Å": 0.19, "conduction_spin_splitting_meV": 0, "conduction_spin_splitting_coefficient_α_eV_Å": "under 0.05"}, "ground_state": {"method": "r²SCAN", "program": "dft", "energy_above_hull_meV_per_atom": 4, "magnetic_order": "none"}, "notes_on_the_results": {"notes": ["Without the coupling, neither edge is a threefold level that lies clear of the other bands, so no split-off energy is given.", "Spins at the valence edge: the band's two branches lie 11 meV apart. The edge lies 0.031 Å⁻¹ from Γ, where time reversal makes them meet, and 3.2 meV higher than the band there. Near Γ they part by 2αk, with a linear coefficient α of 0.19 eV Å roughly across [1 0 3] and next to nothing along it. The spins turn the opposite way to k as k goes round the point, in Dresselhaus's pattern. Their component along any one axis makes up at most 51% of their squared length, with each direction of k weighted by its splitting squared.", "Spins at the conduction edge: the band's two branches lie within 1 meV of each other. Near Γ they have no splitting that is linear in k, or one with a coefficient under 0.05 eV Å."]}, "run_times": {"this_property": ["r²SCAN+SOC single point with band energies (8 atoms, 60 k-points, with a search for the band edges): 1.9 min on 16 vCPUs (AMD EPYC)."]}}